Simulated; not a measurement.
{"molecule": "Ge(MeCp)2", "what": "The cross section and rate for the ionisation of bis(methylcyclopentadienyl)germanium by electrons, with its polarisability, in the gas", "formula": "C12H14Ge", "ligands": {"MeCp": "methylcyclopentadienyl"}, "about": "Each species is calculated as one molecule in vacuum, in its lowest form found. Molecules are chosen to fill series, and some have never been made.", "series": ["The ions of M(MeCp)2, in the gas", "The ions of GeX2, in the gas"], "method": {"structure": "The lowest form found of the neutral, a singlet, from starts that the learned potential OrbMol-v2 proposed. It was relaxed in ωB97X-D3(BJ), in PySCF.", "cross_section": "The binary-encounter-Bethe (BEB) model of Kim and Rudd (Phys. Rev. A 50, 3954), a formula with no fitted constant, on the binding and kinetic energies of Hartree–Fock orbitals from PySCF 2.15.1. Those are in def2-TZVP. The level with the largest share (99%) of the orbital that ωB97X-D3(BJ)'s ion lacks is moved to ωB97M-V's vertical ionisation energy, as is any that lies above that, and the others keep Hartree–Fock's energies, which are often too deep. The rates depend strongly on those levels, so they're rougher than the peak. It's the total over all the ions that a collision gives, but leaves out excitation followed by autoionisation. Orbitals of like energies are listed together. Atoms beyond Ne have that basis uncontracted, and SBKJC core potentials, after Huo and Kim (Chem. Phys. Lett. 319, 576). Ionisation from those cores is left out.", "on_G₀W₀'s_levels": "The same sum, on ωB97X-D3(BJ)'s orbitals in that basis, with their binding energies from PySCF's G₀W₀ (density-fitted, by analytic continuation), and with no level moved. Each estimates a band of the photoelectron spectrum, without spin–orbit coupling, though beyond about 20 eV a real band often breaks up into satellites. Levels that DFT puts deeper than 40 eV only keep DFT's energies, and are marked so. A level's make-up is Löwdin's, in the free atoms' orbitals.", "dipole_and_polarisability": "ωB97M-V without its VV10 term, in PySCF, with all electrons in x2c-TZVPPall and diffuse functions. The polarisability is the electronic part alone, from the dipole in small static fields."}, "checks_against_measurements": ["On 13 measured peak cross sections of main-group molecules (etchants, CO2 and halides of Si, Ga, Ge and Sn), BEB on Hartree–Fock's levels is off by a mean of 1.54 Å² (20.6%), and it misses the limits that were set beforehand (20% in values, 50% in their differences, and 85% of those with the right sign). Its mean signed error is -9.8%, and its largest is 3.71 Å². Its differences between related molecules are 38% off, and 10 of the 11 that are clearly not zero have the right sign. On those 13, BEB on G₀W₀'s levels is off by 22.7%, and misses the limits too. On 7 more (alcohols, oxides of nitrogen and C2H2), which are too few to judge, the two are off by 12.5% and 20.6%, or 16.1% and 19.5% with a rough value for SiMe4.", "The rates, and the cross sections away from the peak, aren't checked.", "On 240 measured photoelectron bands up to 20 eV, of 50 small closed-shell molecules with no metal (matched in order), G₀W₀ is off by a mean of 0.24 eV (1.6%) and at most 1.0 eV, which passes the limit of 3% that was set beforehand. On 58 measured first bands of closed shells, many with heavy atoms, G₀W₀ is off by a mean of 0.15 eV (1.3%) and at most 0.5 eV, which passes the limit of 3% that was set beforehand. Radicals' aren't checked.", "On 16 measured polarisabilities (of hydrides, halides, three metallocenes and OsO4), ωB97M-V is off by a mean of 0.31 Å³ (3.6%), which passes the limit of 6% that was set beforehand, as do its trends. It had no case like this one, so this counts as unchecked."], "vertical_ionisation_energy_eV": {"ωB97M-V": 7.68, "PBE0-D3(BJ)": 7.44, "r²SCAN-D4": 7.31, "B2GP-PLYP-D3(BJ)": 7.58}, "Hartree–Fock_orbitals_[binding_eV,kinetic_eV,electrons]": [[7.7, 29.8, 2, "moved to the ionisation energy"], [7.9, 29.8, 2], [9.2, 24.0, 2], [9.4, 20.6, 2], [9.7, 26.5, 2], [13.5, 35.7, 4], [14.0, 31.0, 2], [14.0, 36.5, 4], [14.6, 34.5, 8], [15.5, 26.6, 4], [15.7, 28.0, 2], [15.8, 24.7, 2], [18.1, 18.5, 2], [18.4, 29.1, 4], [19.5, 33.4, 4], [20.1, 34.8, 4], [24.4, 39.2, 4], [26.0, 40.6, 4], [27.6, 37.6, 4], [31.8, 37.0, 4], [305.5, 435.9, 24]], "BEB_cross_section_Å²": {"8 eV": 0.117, "10 eV": 1.48, "12 eV": 3.54, "15 eV": 6.51, "20 eV": 12.8, "30 eV": 22.2, "50 eV": 29.7, "70 eV": 31.0, "100 eV": 29.8, "200 eV": 23.2, "500 eV": 13.4, "1000 eV": 8.09}, "its_peak": {"eV": 70, "Å²": 31.0}, "BEB_rate_coefficient_for_Maxwellian_electrons_m³_per_s": {"kT = 2 eV": {"value": 1.8e-15, "with_the_methods'_highest_and_lowest_ionisation_energies": [1.8e-15, 2e-15]}, "kT = 3 eV": {"value": 1e-14, "with_the_methods'_highest_and_lowest_ionisation_energies": [1e-14, 1.1e-14]}, "kT = 5 eV": {"value": 5.3e-14, "with_the_methods'_highest_and_lowest_ionisation_energies": [5.3e-14, 5.5e-14]}, "kT = 10 eV": {"value": 2.4e-13, "with_the_methods'_highest_and_lowest_ionisation_energies": [2.4e-13, 2.4e-13]}}, "on_G₀W₀'s_levels": {"G₀W₀_levels_[binding_eV,kinetic_eV,electrons,make-up]": [[7.8, 31.8, 4, "96% C 2p"], [9.0, 25.3, 2, "61% C 2p, 21% Ge 4p"], [9.1, 22.5, 2, "52% C 2p, 25% Ge 4p"], [9.4, 28.1, 2, "78% C 2p"], [12.2, 36.5, 4, "73% C 2p, 25% H 1s"], [12.6, 39.2, 4, "87% C 2p"], [12.8, 32.4, 2, "75% C 2p, 20% H 1s"], [13.2, 35.6, 6, "73% C 2p, 23% H 1s"], [13.4, 30.8, 2, "70% C 2p, 25% H 1s"], [14.4, 26.8, 8, "64% C 2p, 29% H 1s"], [16.1, 17.1, 2, "55% C 2p, 34% Ge 4s"], [16.4, 32.1, 4, "63% C 2p, 21% H 1s"], [17.4, 32.9, 4, "53% C 2p, 24% H 1s"], [17.8, 35.2, 4, "52% C 2p, 23% C 2s"], [21.1, 40.2, 4, "46% C 2s, 30% C 2p"], [22.1, 41.1, 4, "54% C 2s, 30% C 2p"], [23.7, 38.2, 4, "56% C 2s, 23% C 2p"], [26.6, 37.4, 4, "64% C 2s, 24% C 2p"], [279.6, 435.4, 24, "99% C 1s", "DFT's"]], "BEB_cross_section_Å²": {"8 eV": 0.112, "10 eV": 1.58, "12 eV": 3.63, "15 eV": 7.66, "20 eV": 15.3, "30 eV": 26.0, "50 eV": 34.0, "70 eV": 35.1, "100 eV": 33.5, "200 eV": 25.9, "500 eV": 14.9, "1000 eV": 8.94}, "its_peak": {"eV": 68, "Å²": 35.1}, "BEB_rate_coefficient_for_Maxwellian_electrons_m³_per_s": {"kT = 2 eV": 1.9e-15, "kT = 3 eV": 1.2e-14, "kT = 5 eV": 6.1e-14, "kT = 10 eV": 2.7e-13}, "agreement": "Its first level, at 7.71 eV, is within 1% of ωB97M-V's vertical ionisation energy. Its peak is 13% above that on Hartree–Fock's levels, and its rate at kT = 3 eV is 13% above theirs."}, "in_ωB97M-V": {"dipole_moment_D": 0.63, "mean_polarisability_Å³": 25.9}, "atoms_in_ωB97X-D3(BJ)_Å": "Ge 0.000 0.000 0.000; C 2.089 0.946 -0.195; C 2.138 0.786 1.222; C 2.087 1.893 2.237; C 2.278 -0.599 1.482; C 2.313 -1.296 0.257; C 2.191 -0.353 -0.796; H 2.062 1.898 -0.727; H 3.101 2.255 2.474; H 1.508 2.752 1.865; H 1.628 1.553 3.178; H 2.294 -1.052 2.475; H 2.374 -2.379 0.134; H 2.225 -0.563 -1.866; C -0.807 1.108 -1.827; C -1.328 1.887 -0.743; C -0.868 3.259 -0.331; C -2.430 1.166 -0.207; C -2.591 -0.029 -0.936; C -1.593 -0.081 -1.934; H -0.005 1.414 -2.500; H -1.050 3.436 0.741; H 0.206 3.400 -0.523; H -1.408 4.038 -0.894; H -3.021 1.479 0.656; H -3.320 -0.813 -0.725; H -1.441 -0.880 -2.661", "run_times": ["ωB97X-D3(BJ) relaxations of a neutral species, with its vibrations, and its single points in four functionals and with spin–orbit coupling, and its ions at that structure, its Hartree–Fock orbitals and its dipole in small fields, in PySCF (27 atoms): 1,517 s on 16 vCPUs (AMD EPYC).", "ωB97X-D3(BJ) single points of a neutral and its cation, with the neutral's Hartree–Fock orbitals and G0W0 levels, in PySCF (27 atoms): 334 s on 16 vCPUs (AMD EPYC)."]}